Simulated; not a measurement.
{"formula": "Na4AgF5", "space_group": "Immm", "property": "point defect", "of": {"defect": "O on F's site", "site": ["F", "2d", 0.5, 0, 0.5]}, "method": {"name": "HSE06 supercell at one k-point, with the atoms held where r²SCAN left them after a search in PBEsol, and corrected for its size", "program": "VASP 6.6.1, with our DFT code for the band gap and the permittivities, and pydefect 0.10.1 for the correction", "known_error": "Only two deep acceptors' levels were checked, which were 0.06 and 0.13 eV deeper than measured; it binds localised holes less deeply than our study in r²SCAN, by up to 2 eV in the widest gaps."}, "notes": ["Charges from +1 to −1 were calculated, in a supercell of 60 atoms whose images lie 9.8 Å apart. There, at one mean-value k-point, away from Γ, VASP relaxed twelve defect structures with PBEsol, and then, with r²SCAN, the best at each charge that the defect held. A relaxation stops, often at its first step in the second functional, once it is predicted to gain under 4 meV more in the first or 8 meV in the second, and that gain is counted. One that runs out of steps may have up to 50 meV left. The size correction (after Kumagai and Oba) uses a static permittivity of 5.4 to 6.7 by axis. Of three sites it is on the one that is lowest at a charge of −1, by 0.32 and 1.69 eV in PBEsol. Its other charges were started only there, and on another site its levels may differ.", "Only the nearest neighbours are listed, so longer bonds may be left out.", "The remaining notes are on the crystal's structure and ground state.", "r²SCAN puts Cu's and Ag's filled d levels too high, so such a compound's gap is typically 1 to 2 eV too narrow, and can close."], "caution": "Some of these results are doubtful; see the notes after them.", "structure": {"cell": {"a": 3.266, "b": 4.675, "c": 16.746}, "sites": [["Na", "4i", 0, 0, 0.2043], ["Na", "4i", 0, 0, 0.3977], ["Ag", "2a", 0, 0, 0], ["F", "2d", 0.5, 0, 0.5], ["F", "4j", 0.5, 0, 0.1116], ["F", "4j", 0.5, 0, 0.3012]], "relaxed_in": "r²SCAN", "starting_structure": "a calculated one, made by putting other elements into a structure from the Materials Project or the Crystallography Open Database and relaxing it with the learned potential PET-OMat"}, "values": {"host_band_gap_eV": 3.68, "stable_charges": [0, -1], "further_charges_may_be_stable": true, "transition_levels": [{"charges": "0/-1", "above_valence_band_eV": 1.79, "below_conduction_band_eV": 1.89}]}, "ground_state": {"method": "r²SCAN", "program": "our DFT code", "energy_above_hull_meV_per_atom": 15, "magnetic_order": "none"}, "notes_on_the_results": {"notes": ["VASP then ran HSE06 on three of the defect's structures and on the perfect cell, with the atoms held. Those are the states that were stable in r²SCAN or might become so, and the hybrid hasn't tested any other charge. The valence-band top is the perfect cell's highest level, moved by r²SCAN's step from its k-point to the true top, and the gap of 3.7 eV is HSE06's by our DFT code.", "As the Fermi level rises through the gap, the defect's charge goes from 0 to −1. (0/−1) lies 1.79 eV above the valence-band top and 1.89 eV below the conduction-band bottom. No positive state was found to be stable in the gap (but no starting structure put a second hole into the first one's distortion).", "Counting from the valence-band top, the study from r²SCAN's energies, in the same gap, has (0/−1) at 2.33 eV. That study's energy at a charge of 0 isn't plain r²SCAN's, whose self-interaction tends to spread a carrier. The trapped hole's energy is taken from its orbital, as calculated in the same structure without that carrier.", "At a charge of −1, it has 2 Ag at 2.16 Å and 4 Na at 2.33 Å, where F had 2 Ag at 2.34 Å and 4 Na at 2.37 Å. At a charge of 0, with one unpaired electron and 88% of the atoms' spin on one O and two Ag, it has 2 Ag at 2.14 Å and 4 Na at 2.37 Å, where F had 2 Ag at 2.34 Å and 4 Na at 2.37 Å.", "With self-interaction taken out, the study in r²SCAN traps a hole 2.33 eV from the valence-band top, at a charge of 0. Methods can differ by half an eV or more on such a carrier, even on one structure.", "HSE06 often makes so wide a gap too narrow, by a few tenths of an eV or, in the widest, by over 2 eV, so levels may lie further from one edge or both than is given, and one just inside the true gap may be missed."]}, "run_times": {"this_property": ["Our DFT code, r²SCAN single point (10 atoms, 80 k-points): 6 s on 4 vCPUs (Intel Xeon).", "Our DFT code, HSE06 single point with band energies (10 atoms, 100 k-points, bands at 1 k-point): 17 s on 16 vCPUs (AMD EPYC).", "Our DFT code, r²SCAN single point with band energies (10 atoms, 200 k-points, bands at 4 k-points): 12 s on 4 vCPUs (Intel Xeon).", "Our DFT code, r²SCAN DFPT Γ-point phonons, permittivity and Born charges with their ground state (10 atoms, 80 k-points, further k-points of its own for the field's response): 33 s on 16 vCPUs (Intel Xeon).", "pydefect, finite-size charge corrections, 17 runs: 1 to 4 s each on 4 vCPUs, summing to 38 s.", "Its runs, timed or not, include those on the perfect crystal, and the semilocal search for the defect's structures."]}}